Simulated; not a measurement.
{"formula": "Mg3Ni3PtO8", "space_group": "R-3m", "property": "magnetic ordering temperature, exchange couplings and magnons", "method": {"name": "r²SCAN+U (U = 2.4 eV on Ni) fit to collinear orders' energies, with a classical Monte Carlo", "program": "The DFT code and UppASD 6.0.2", "known_error": "On oxides and fluorides with a U it was mostly too low, and came within a quarter of the measured ordering temperature for 7 of 9 in our first test but only 1 of 11 in a second, where it gave 0.1 to 2 times the measured one, and it was far too high for a ferromagnetic iodide."}, "notes": ["The couplings are from the energies of collinear orders, with the relaxed crystal held. 17 runs were made, in cells of up to 30 atoms. The k-meshes have 32 to 64 points.", "The magnons are from linear spin-wave theory without anisotropy.", "The Curie–Weiss temperature is much rougher than an ordering temperature, and can have the wrong sign where couplings compete.", "A coupling's neighbours are the number of such pairs that an atom of its first site has, on average.", "With the same couplings, quantum spins S would have mean-field and Curie–Weiss temperatures (S + 1)/S times as large as these classical ones.", "With a U the couplings and magnons may still be too strong. Classical spins order too low, which can hide that in the temperature.", "The values leave out spin–orbit coupling.", "The remaining notes are on the crystal's structure and ground state.", "In our tests on oxides of divalent Mn or Ni, the gap in r²SCAN with a U was mostly too narrow, by up to 1.8 eV.", "r²SCAN+U can choose the wrong magnetic order, or give one to a crystal that really has none."], "values": {"neel_temperature_K": 15, "mean_field_temperature_K": 33, "curie_weiss_temperature_K": 18, "model_keeps_the_order": true, "magnon_bandwidth_meV": 16, "fastest_magnon_speed_km_per_s": 1.4, "slowest_magnon_speed_km_per_s": 0.3, "mean_spins_with_what_they_induce_μB": {"Ni": 2.0}, "chief_couplings": [{"pair": "Ni–Ni", "distance_Å": 2.99, "neighbours": 4, "spins": "parallel", "J_meV": 2.39}, {"pair": "Ni–Ni", "distance_Å": 5.14, "neighbours": 4, "spins": "opposed", "J_meV": 0.04}, {"pair": "Ni–Ni", "distance_Å": 5.18, "neighbours": 4, "spins": "parallel", "J_meV": 0.02}, {"pair": "Ni–Ni", "distance_Å": 5.95, "neighbours": 4, "spins": "opposed", "J_meV": -0.4}, {"pair": "Ni–Ni", "distance_Å": 5.95, "neighbours": 2, "spins": "opposed", "J_meV": -0.11}, {"pair": "Ni–Ni", "distance_Å": 5.99, "neighbours": 2, "spins": "parallel", "J_meV": -0.84}, {"pair": "Ni–Ni", "distance_Å": 5.99, "neighbours": 4, "spins": "parallel", "J_meV": -0.35}, {"pair": "Ni–Ni", "distance_Å": 6.66, "neighbours": 8, "spins": "opposed", "J_meV": -0.03}]}, "structure": {"cell": {"a": 5.987, "c": 14.531}, "sites": [["Mg", "9d", 0.5, 0, 0.5], ["Ni", "9e", 0.5, 0, 0], ["Pt", "3a", 0, 0, 0], ["O", "6c", 0, 0, 0.2484], ["O", "18h", 0.1593, 0.8407, 0.0795]], "relaxed_in": "r²SCAN+U (U = 2.4 eV on Ni)", "starting_structure": "a calculated one from the Alexandria database"}, "ground_state": {"method": "r²SCAN+U", "program": "dft", "energy_above_hull_meV_per_atom": 24, "magnetic_order": "antiferromagnetic"}, "notes_on_the_results": {"notes": ["They are fitted to E = −Σ J e·e over pairs of unit vectors, so a positive J favours parallel spins. There are 8 couplings, out to 6.7 Å, which take in those of longer bonds. The fit misses the energies by 0.01 meV per spin, where those energies span 8.3 meV per spin.", "All of one atom's couplings add up to: Ni +8.47 meV. In such a sum each counts as positive where it favours this order. In the model, parallel spins lie 1.9 meV per spin above this order, with the structure held.", "In the model this order is stable against every small turn, so no spiral, canting or other order lies lower."]}, "run_times": {"this_property": ["r²SCAN+U single point, 4 runs (spin-polarised): from 13 s (15 atoms, 4×4×4 k-mesh) to 23 s (30 atoms, 32 k-points) on 4 vCPUs (AMD EPYC), summing to 75 s.", "r²SCAN+U single point, 13 runs (30 atoms, spin-polarised): from 8 s (32 k-points) to 23 s (36 k-points) on 16 vCPUs, summing to 3.3 min.", "UppASD, classical Heisenberg Monte Carlo temperature scan with the model's ground state and spin waves (6 spins and 96 couplings per cell, supercells of some thousands of spins): 19 s on 16 vCPUs (AMD EPYC).", "Together these used 63 vCPU-minutes."]}}